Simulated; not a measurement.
{"formula": "TlIO3", "space_group": "R3m", "property": "elastic stiffness", "method": {"name": "r²SCAN, from the stresses under strains of about 1% with the atoms relaxed, at 0 K", "program": "dft", "known_error": "In our tests of r²SCAN on semiconductors and insulators without moments, the bulk modulus was typically 6% from the measured one (167 crystals), and the shear modulus 4%, mostly too high (57)."}, "notes": ["The constants are the independent ones, in Voigt's notation, with x along a and y in the plane of a and b.", "The first three moduli are a polycrystal's, as Hill's means of Reuss's and Voigt's bounds, and they give the sound speeds and the Debye temperature. The hydrostatic bulk modulus is a single crystal's, in the limit of zero pressure. The minimum conductivity is Cahill's estimate of what vibrations alone would carry in the same solid fully disordered, at high temperature, and isn't the crystal's.", "An elastically stable crystal can still have unstable vibrations.", "The values leave out spin–orbit coupling.", "The remaining notes are on the crystal's structure and ground state.", "The gap in r²SCAN is typically 20 to 30% too narrow, by our tests.", "With spin–orbit coupling a gap in r²SCAN is usually too narrow, so it needn't be nearer the real one than the gap without."], "structure": {"cell": {"a": 6.311, "c": 8.069}, "sites": [["Tl", "3a", 0, 0, 0], ["I", "3a", 0, 0, 0.4894], ["O", "9b", 0.186, 0.814, 0.2609]], "relaxed_in": "r²SCAN", "starting_structure": "a calculated one from the Materials Project"}, "values": {"bulk_modulus_GPa": 27.5, "shear_modulus_GPa": 14.6, "young_modulus_GPa": 37.2, "poisson_ratio": 0.27, "elastically_stable": true, "elastic_constants_GPa": {"C11": 55.7, "C12": 24.1, "C13": 18.2, "C33": 30.1, "C44": 16.3, "C14": 2.3}, "density_g_per_cm3": 6.79, "hydrostatic_bulk_modulus_GPa": 25.9, "bulk_modulus_bounds_GPa": [25.9, 29.2], "shear_modulus_bounds_GPa": [14.1, 15.1], "universal_anisotropy_index": 0.48, "bulk_over_shear_modulus": 1.89, "young_moduli_along_x_y_z_GPa": [40.3, 40.3, 21.8], "linear_compressibilities_along_x_y_z_per_TPa": [6.84, 6.84, 24.9], "longitudinal_sound_speed_km_per_s": 2.63, "transverse_sound_speed_km_per_s": 1.47, "mean_sound_speed_km_per_s": 1.63, "debye_temperature_K": 184, "minimum_lattice_thermal_conductivity_W_per_m_K": 0.44}, "measured": ["Measured: density 6.8 g/cm³ (trigonal)."], "ground_state": {"method": "r²SCAN", "program": "dft", "energy_above_hull_meV_per_atom": 0, "magnetic_order": "none"}, "run_times": {"this_property": ["r²SCAN relaxation in a fixed cell for the elastic constants, 5 runs (5 atoms, 200 k-points): from 7 s (1 step) to 34 s (6 steps) on 4 vCPUs (AMD EPYC), summing to 2.2 min."]}}